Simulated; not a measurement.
{"formula": "Ag2SnF8", "space_group": "C2/m", "property": "infrared spectrum", "method": {"name": "r²SCAN, from the harmonic vibrations at Γ and the Born charges, with those charges from Berry phases, and with the electronic permittivity in HSE06", "program": "dft", "known_error": "In our tests of r²SCAN on 200 measured infrared and Raman lines of 41 crystals, half of the frequencies were within 1.6% and nine in ten within 7%, soft ones worst, but no intensity was compared with a measurement; none of those tests was on a magnet."}, "notes": ["In our tests HSE06's electronic permittivity was 5% below the measured one in MnO, and 7 to 25% below PBEsol+U's in four oxides.", "By symmetry, the optical modes are 9Ag + 6Bg, seen in Raman spectra alone; and 6Au + 9Bu, seen in infrared spectra alone.", "Only a few kinds of bond are examined in naming a mode's motion, so it may also stretch others.", "The lines are at their harmonic, transverse frequencies. Stability away from Γ wasn't calculated. Intensities are areas, averaged over directions and for a mole of the formula as it's written. A relative one has the largest as 100, and is null where symmetry forbids the line. Brackets give the direction of the field that is absorbed. Only the main shares of the kinetic energy are given.", "The values leave out spin–orbit coupling.", "The remaining notes are on the crystal's structure and ground state.", "r²SCAN can choose the wrong magnetic order, or give one to a crystal that really has none."], "caution": "Some of these results are doubtful; see the notes after them.", "structure": {"cell": {"a": 9.144, "b": 7.233, "c": 4.759, "beta": 101.72}, "sites": [["Ag", "4i", 0.359, 0, 0.7135], ["Sn", "2a", 0, 0, 0], ["F", "4i", 0.1289, 0, 0.7099], ["F", "4i", 0.4163, 0, 0.2379], ["F", "8j", 0.1312, 0.1904, 0.2151]], "relaxed_in": "r²SCAN", "starting_structure": "a calculated one from the Alexandria database"}, "values": {"infrared_active_lines": 15, "strongest_line_cm-1": 533, "its_intensity_km_per_mol": 598, "total_intensity_km_per_mol": 2640, "highest_polar_longitudinal_frequency_cm-1": 615, "lines": [{"frequency_cm-1": 53, "symmetry": "Bu (⊥ b)", "relative_intensity": 3, "raman_active": false, "kinetic_energy": "Ag 40%, F 35%, Sn 25%"}, {"frequency_cm-1": 54, "symmetry": "Bg", "relative_intensity": null, "raman_active": true, "kinetic_energy": "F 69%, Ag 31%"}, {"frequency_cm-1": 92, "symmetry": "Ag", "relative_intensity": null, "raman_active": true, "kinetic_energy": "Ag 51%, F 49%"}, {"frequency_cm-1": 101, "symmetry": "Au (∥ b)", "relative_intensity": 1, "raman_active": false, "kinetic_energy": "F 83%"}, {"frequency_cm-1": 107, "symmetry": "Bg", "relative_intensity": null, "raman_active": true, "kinetic_energy": "F 71%, Ag 29%"}, {"frequency_cm-1": 108, "symmetry": "Ag", "relative_intensity": null, "raman_active": true, "kinetic_energy": "Ag 90%"}, {"frequency_cm-1": 127, "symmetry": "Bu (⊥ b)", "relative_intensity": 7, "raman_active": false, "kinetic_energy": "F 49%, Ag 30%, Sn 21%"}, {"frequency_cm-1": 147, "symmetry": "Bg", "relative_intensity": null, "raman_active": true, "kinetic_energy": "F 99%"}, {"frequency_cm-1": 159, "symmetry": "Au (∥ b)", "relative_intensity": 9, "raman_active": false, "kinetic_energy": "F 94%"}, {"frequency_cm-1": 169, "symmetry": "Ag", "relative_intensity": null, "raman_active": true, "kinetic_energy": "F 66%, Ag 34%"}, {"frequency_cm-1": 173, "symmetry": "Au (∥ b)", "relative_intensity": 20, "raman_active": false, "kinetic_energy": "F 76%, Ag 23%"}, {"frequency_cm-1": 193, "symmetry": "Bg", "relative_intensity": null, "raman_active": true, "kinetic_energy": "F 83%, Ag 17%"}, {"frequency_cm-1": 200, "symmetry": "Bu (⊥ b)", "relative_intensity": 54, "raman_active": false, "kinetic_energy": "F 81%", "motion": "stretches Ag–F"}, {"frequency_cm-1": 218, "symmetry": "Au (∥ b)", "relative_intensity": 0, "raman_active": false, "kinetic_energy": "F 40%, Sn 38%, Ag 21%"}, {"frequency_cm-1": 223, "symmetry": "Bu (⊥ b)", "relative_intensity": 9, "raman_active": false, "kinetic_energy": "F 64%, Sn 29%"}, {"frequency_cm-1": 228, "symmetry": "Bg", "relative_intensity": null, "raman_active": true, "kinetic_energy": "F 79%, Ag 21%"}, {"frequency_cm-1": 241, "symmetry": "Au (∥ b)", "relative_intensity": 21, "raman_active": false, "kinetic_energy": "F 94%"}, {"frequency_cm-1": 257, "symmetry": "Bu (⊥ b)", "relative_intensity": 12, "raman_active": false, "kinetic_energy": "F 79%, Sn 19%"}, {"frequency_cm-1": 261, "symmetry": "Ag", "relative_intensity": null, "raman_active": true, "kinetic_energy": "F 97%"}, {"frequency_cm-1": 282, "symmetry": "Ag", "relative_intensity": null, "raman_active": true, "kinetic_energy": "F 98%", "motion": "stretches Ag–F"}, {"frequency_cm-1": 298, "symmetry": "Bu (⊥ b)", "relative_intensity": 29, "raman_active": false, "kinetic_energy": "F 79%"}, {"frequency_cm-1": 331, "symmetry": "Ag", "relative_intensity": null, "raman_active": true, "kinetic_energy": "F 97%"}, {"frequency_cm-1": 434, "symmetry": "Bu (⊥ b)", "relative_intensity": 18, "raman_active": false, "kinetic_energy": "F 80%, Ag 16%", "motion": "stretches Ag–F"}, {"frequency_cm-1": 437, "symmetry": "Ag", "relative_intensity": null, "raman_active": true, "kinetic_energy": "F 89%", "motion": "stretches Ag–F"}, {"frequency_cm-1": 449, "symmetry": "Ag", "relative_intensity": null, "raman_active": true, "kinetic_energy": "F 94%", "motion": "stretches Ag–F and Sn–F"}, {"frequency_cm-1": 463, "symmetry": "Bg", "relative_intensity": null, "raman_active": true, "kinetic_energy": "F 100%", "motion": "stretches Sn–F and Ag–F"}, {"frequency_cm-1": 528, "symmetry": "Bu (⊥ b)", "relative_intensity": 68, "raman_active": false, "kinetic_energy": "F 82%, Sn 17%", "motion": "stretches Sn–F"}, {"frequency_cm-1": 533, "symmetry": "Au (∥ b)", "relative_intensity": 100, "raman_active": false, "kinetic_energy": "F 81%, Sn 19%", "motion": "stretches Sn–F"}, {"frequency_cm-1": 536, "symmetry": "Bu (⊥ b)", "relative_intensity": 90, "raman_active": false, "kinetic_energy": "F 87%", "motion": "stretches Sn–F"}, {"frequency_cm-1": 583, "symmetry": "Ag", "relative_intensity": null, "raman_active": true, "kinetic_energy": "F 99%", "motion": "stretches Sn–F and Ag–F"}]}, "ground_state": {"method": "r²SCAN", "program": "dft", "energy_above_hull_meV_per_atom": 33, "magnetic_order": "antiferromagnetic"}, "notes_on_the_results": {"notes": ["The second strongest line, at 536 cm⁻¹, is 90% as strong as the strongest, so a small error could make them change places.", "The Born charges, as means over directions and each element's atoms, are 2.26 for Ag, 4.21 for Sn and −1.09 for F. A line's dipole needn't follow from the mean Born charges, since their principal values run from 1.84 to 2.74 for Ag and from −2.48 to −0.49 for F.", "The remaining notes are on the crystal's structure and ground state.", "In rougher runs, whose k-points may differ, another magnetic order lies only 1.1 meV per Ag above the one that is given, and has a gap in r²SCAN that is about 0.3 eV narrower.", "Without a U, the gap in r²SCAN of a compound with moments on an open d shell can be several times too narrow."]}, "run_times": {"this_property": ["r²SCAN finite-difference Γ-point phonons with their ground state (22 atoms, 84 k-points, spin-polarised): 7.8 min on 16 vCPUs (AMD EPYC).", "r²SCAN single point with Berry-phase polarisation, 21 runs (22 atoms, 6×6×6 k-mesh, spin-polarised): 36 s to 2.2 min each on 16 vCPUs, summing to 33 min.", "HSE06 single point (22 atoms, 36 k-points, spin-polarised): 60 s on 16 vCPUs (Intel Xeon).", "HSE06 DFPT permittivity and Born charges with their ground state (22 atoms, 36 k-points, further k-points of its own for the field's response, spin-polarised): 9.8 min on 32 vCPUs (Intel Xeon).", "Together these used 16 vCPU-hours."]}}